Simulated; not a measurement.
{"formula": "Ag3Au3Zn2", "space_group": "Cmcm", "property": "relaxed structure and formation energy", "method": {"name": "r²SCAN", "program": "dft", "known_error": "On alloys and other crystals with few anions or none in our tests, it missed measured formation enthalpies by 0.05 eV per atom and volumes by 1.5% on average. Its competing phases and elements may have used any of our builds. Put on one zero, their energies agreed within 0.13 meV per atom in nine of ten, but about one magnetic run in fifty ended in another state."}, "notes": ["The values with spin–orbit coupling rest on a further run, with no atom moved. All the others leave it out.", "The hull is built from a list of measured and predicted phases of these elements, in the same method. Most of those were relaxed by a learned potential and then loosely by DFT, which in a few left the potential's cell as it was.", "In our tests the cohesive energies of 22 transition metals missed by 0.4 eV per atom on average, and a compound carries its elements' errors in proportion.", "The states at the Fermi level are averaged over about 0.1 eV.", "A label such as Ag1 counts that element's sites, in the structure's order.", "The formation energy is relative to fcc Ag, fcc Au and hcp Zn.", "Our list of phases has no other structure of this formula, so none was compared."], "structure": {"cell": {"a": 4.314, "b": 9.738, "c": 13.305}, "sites": [["Ag", "4c", 0, 0.2316, 0.25], ["Ag", "8f", 0, 0.4251, 0.0932], ["Au", "4c", 0, 0.9378, 0.25], ["Au", "8f", 0, 0.1141, 0.0621], ["Zn", "8f", 0, 0.2575, 0.6135]], "relaxed_in": "r²SCAN", "before_relaxation": {"source": "a calculated one from the Alexandria database", "space_group": "Cmcm", "cell": {"a": 4.336, "b": 9.967, "c": 13.393}, "sites": [["Ag", "4c", 0, 0.2328, 0.25], ["Ag", "8f", 0, 0.4216, 0.0918], ["Au", "4c", 0, 0.9404, 0.25], ["Au", "8f", 0, 0.1101, 0.0642], ["Zn", "8f", 0, 0.2553, 0.6118]]}}, "values": {"formation_energy_eV_per_atom": -0.087, "energy_above_hull_meV_per_atom": 61, "cohesive_energy_eV_per_atom": 2.81, "band_gap_eV": 0.0, "states_at_fermi_level_per_eV_per_atom": 0.3, "unenhanced_sommerfeld_coefficient_mJ_per_K2_per_mol_of_atoms": 0.72, "density_g_per_cm3": 12.42, "volume_Å3_per_atom": 17.47, "magnetic_order": "none", "formation_energy_with_spin_orbit_eV_per_atom": -0.09, "band_gap_with_spin_orbit_eV": 0.0, "states_at_fermi_level_with_spin_orbit_per_eV_per_atom": 0.31, "dimensions_of_bonding": 3, "is_polar": false, "nearest_neighbours_Å": {"Au–Zn": 2.59, "Ag–Au": 2.75, "Ag–Zn": 2.81}, "neighbours": {"Ag1": "5 Au (2 at 2.75, 1 at 2.86 and 2 at 2.95 Å), 2 Ag at 2.81 Å and 4 Zn at 2.82 Å", "Ag2": "4 Zn (2 at 2.81, 1 at 3.10 and 1 at 3.20 Å), 2 Ag at 2.81 and 2.88 Å and 7 Au at 2.87 to 3.06 Å", "Au1": "2 Zn at 2.63 Å, 7 Ag (1 at 2.86, 2 at 2.95 and 4 at 3.00 Å) and 2 Au at 3.03 Å", "Au2": "3 Zn (2 at 2.59 and 1 at 2.72 Å), 6 Ag at 2.75 to 3.06 Å and 2 Au at 2.77 and 3.03 Å", "Zn": "4 Au (2 at 2.59, 1 at 2.63 and 1 at 2.72 Å) and 6 Ag at 2.81 to 3.20 Å"}, "shortest_distances_of_other_pairs_Å": {"Zn–Zn": 3.63}, "lowest_mixture_of_other_formulas": [{"formula": "AgAuZn", "space_group": "P6_3/mmc", "share_of_atoms": 0.5, "formation_energy_eV_per_atom": -0.169, "structure_is_by_analogy": true}, {"formula": "AgAu2Zn", "space_group": "P4/mmm", "share_of_atoms": 0.333, "formation_energy_eV_per_atom": -0.162, "structure_is_by_analogy": true}, {"formula": "Ag3Au", "space_group": "Pm-3m", "share_of_atoms": 0.167, "formation_energy_eV_per_atom": -0.059, "structure_is_from": "the Materials Project"}], "energy_above_that_mixture_meV_per_atom": 61}, "notes_on_the_results": {"notes": ["DFT reaches this structure both by itself and after a learned potential has taken the relaxation's first steps. No distortion of lower symmetry was looked for, except any that an order of spins or orbitals brings, so the crystal may be unstable against one.", "No lower state came from starting with parallel spins."]}, "run_times": {"relaxation_and_ground_state": ["The learned potential PET-MAD, first guess at the structure, which DFT may not use (16 atoms): 17 s on 4 vCPUs (AMD EPYC).", "r²SCAN single point, 3 runs (16 atoms): from 26 s (40 k-points, spin-polarised) to 29 s (120 k-points, light settings) on 4 vCPUs (Intel Xeon), summing to 82 s.", "r²SCAN single point, 3 runs (16 atoms): from 10 s (120 k-points, spin-polarised, light settings) to 21 s (324 k-points) on 16 vCPUs (Intel Xeon), summing to 50 s.", "r²SCAN relaxation, 2 runs (16 atoms): 17 s (48 k-points, 4 steps) and 30 s (180 k-points, 6 steps) on 16 vCPUs (Intel Xeon).", "r²SCAN single point with band energies (16 atoms, 160 k-points, bands at 147 k-points): 36 s on 16 vCPUs (Intel Xeon).", "r²SCAN single point with density of states (16 atoms, 96 k-points, 768-point k-mesh for the density of states): 27 s on 16 vCPUs (Intel Xeon).", "r²SCAN+SOC single point with density of states (16 atoms, 96 k-points, 768-point k-mesh for the density of states): 1.9 min on 16 vCPUs (Intel Xeon).", "Together these used 79 vCPU-minutes."]}}